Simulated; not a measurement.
{"formula": "InGaI2", "space_group": "R-3m", "property": "relaxed structure and formation energy", "method": {"name": "r²SCAN+rVV10", "program": "our DFT code"}, "notes": ["A learned potential took the relaxation's first steps, and DFT finished it. No distortion of lower symmetry was looked for, except any that an order of spins or orbitals brings, so the crystal may be unstable against one.", "The values with spin–orbit coupling rest on a further run, with no atom moved. All the others leave it out. In our tests on six compounds, our DFT code and VASP differed by 0.01 eV per atom on average in the coupling's effect on the formation energy.", "The hull is built from a list of measured and predicted phases of these elements, in the same method. Most of those were relaxed by a learned potential and then loosely by DFT, which in a few left the potential's cell as it was.", "The formation energy is relative to fcc In, α-Ga and solid I₂.", "Our list of phases has no other structure of this formula, so none was compared.", "The gap of a halide in r²SCAN+rVV10 is typically 25 to 35% too narrow, by our tests."], "values": {"formation_energy_eV_per_atom": -0.363, "energy_above_hull_meV_per_atom": 106, "cohesive_energy_eV_per_atom": 2.51, "band_gap_eV": 1.25, "gap_is_direct": false, "least_direct_gap_eV": 1.3, "density_g_per_cm3": 4.87, "volume_Å3_per_atom": 37.37, "magnetic_order": "none", "formation_energy_with_spin_orbit_eV_per_atom": -0.349, "band_gap_with_spin_orbit_eV": 1.2, "least_direct_gap_with_spin_orbit_eV": 1.25, "dimensions_of_bonding": 3, "is_polar": false, "nearest_neighbours_Å": {"Ga–I": 3.27, "In–I": 3.42}, "neighbours": {"In": "6 I at 3.42 Å [InI₆ octahedron, angles 87 to 93°]", "Ga": "6 I at 3.27 Å [GaI₆ octahedron]", "I": "3 Ga at 3.27 Å and 3 In at 3.42 Å"}, "lowest_mixture_of_other_formulas": [{"formula": "InGaI3", "space_group": "P2_1/c", "share_of_atoms": 0.625, "formation_energy_eV_per_atom": -0.542, "structure_is_from": "OQMD"}, {"formula": "InI", "space_group": "Cmcm", "share_of_atoms": 0.25, "formation_energy_eV_per_atom": -0.522, "structure_is_from": "the Materials Project"}, {"formula": "Ga", "share_of_atoms": 0.125}], "energy_above_that_mixture_meV_per_atom": 106}, "structure": {"cell": {"a": 4.696, "c": 23.477}, "sites": [["In", "3a", 0, 0, 0], ["Ga", "3b", 0, 0, 0.5], ["I", "6c", 0, 0, 0.2443]], "relaxed_in": "r²SCAN+rVV10", "before_relaxation": {"source": "a calculated one from the Alexandria database", "space_group": "R-3m", "cell": {"a": 4.811, "c": 23.739}, "sites": [["In", "3a", 0, 0, 0], ["Ga", "3b", 0, 0, 0.5], ["I", "6c", 0, 0, 0.2445]]}}, "notes_on_the_results": {"notes": ["Through its 6 I, In shares edges with 6 In and 6 Ga, and corners with 6 Ga. Through its 6 I, Ga shares edges with 6 In and 6 Ga, and corners with 6 In.", "No moments survive from a start with parallel spins.", "The band gap is indirect, from Γ to the zone-boundary point k = (0, 0.5, 1). The least direct gap lies at the zone-boundary point k = (0, 0.5, 1). Here k is in the reciprocal axes of the conventional cell."], "on_the_method": {"known_error": "On compounds with a large volume per atom in our tests, it missed measured formation enthalpies by 0.06 eV per atom and volumes by 1.7% on average. Its competing phases and elements may have used any of our builds. Put on one zero, their energies agreed within 0.13 meV per atom in nine of ten, but about one magnetic run in fifty ended in another state."}}, "run_times": {"relaxation_and_ground_state": ["The learned potential PET-MAD, first guess at the structure, which DFT may not use (4 atoms): 11 s on 4 vCPUs (AMD EPYC).", "Our DFT code, r²SCAN+rVV10 single point, 2 runs (4 atoms): 6 s (49 k-points) and 8 s (64 k-points, spin-polarised) on 4 vCPUs (Intel Xeon).", "Our DFT code, r²SCAN+rVV10 relaxation, 2 runs (4 atoms): 11 s (64 k-points, 5 steps) and 14 s (256 k-points, 4 steps) on 4 vCPUs (Intel Xeon).", "Our DFT code, r²SCAN+rVV10 single point with band energies, 2 runs (4 atoms, 64 k-points): 7 s (bands at 9 k-points) and 10 s (bands at 48 k-points) on 4 vCPUs (Intel Xeon).", "Our DFT code, r²SCAN+rVV10+SOC single point with band energies (4 atoms, 49 k-points, bands at 7 k-points): 10 s on 4 vCPUs (Intel Xeon).", "Together these used 5.1 vCPU-minutes."]}}